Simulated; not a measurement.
{"formula": "Sr9In4", "space_group": "I4/m", "property": "plasma frequency and Fermi velocity", "method": {"name": "r²SCAN", "program": "The DFT code and BoltzTraP2 26.3.1", "known_error": "In our tests on 28 metals, its plasma frequencies missed the measured ones by 13% in the median and were mostly too high, most of all in the magnets Fe and FeSn, at 1.7 and 2.6 times the measured."}, "notes": ["BoltzTraP2 interpolated the bands from 572 irreducible k-points. The sums over the Fermi surface are at 300 K, without spin–orbit coupling. The plasma frequency is Drude's, unscreened. All electrons are taken to have one mean free path λ, which isn't calculated. Correlations that make electrons heavier are left out.", "These are the figures of the magnetic order that is given, and can change much with that order."], "values": {"plasma_frequency_eV": 0.97, "rms_fermi_velocity_1e5_m_per_s": 1.44, "resistivity_times_mean_free_path_1e-16_ohm_m2": 84.9, "lowest_plasma_frequency_eV": 0.83, "highest_plasma_frequency_eV": 1.19, "resistivity_times_mean_free_path_along_best_axis_1e-16_ohm_m2": 57.7, "resistivity_times_mean_free_path_along_worst_axis_1e-16_ohm_m2": 111}, "structure": {"cell": {"a": 13.512, "c": 5.722}, "sites": [["Sr", "2a", 0, 0, 0], ["Sr", "8h", 0.1125, 0.3793, 0], ["Sr", "8h", 0.313, 0.6087, 0], ["In", "8h", 0.095, 0.7608, 0]], "relaxed_in": "r²SCAN", "starting_structure": "a calculated one, made by putting other elements into a structure from the Materials Project or the Crystallography Open Database and relaxing it with the learned potential PET-OMat"}, "ground_state": {"method": "r²SCAN", "program": "dft", "energy_above_hull_meV_per_atom": 18, "magnetic_order": "antiferromagnetic"}, "notes_on_the_results": {"notes": ["The plasma frequency is 0.83 eV in the ab plane and 1.19 along c, with a root mean square of 0.97. On their own k-mesh, these sums have 0.69 states per eV and atom at the Fermi level.", "The resistivity times λ is 111 × 10⁻¹⁶ Ω m² in the ab plane and 57.7 along c, with a harmonic mean of 84.9.", "The remaining notes are on the crystal's structure and ground state.", "Each spin is spread over several atoms or lies between them. The spin density's absolute value adds up to 2.03 μB per formula unit, and the moments within atomic spheres, without their signs, to 0.32. The state that counts as parallel spins has a net moment of 0.95 μB per formula unit, though part of that state's own spin density is opposed, so that its absolute value adds up to 1.50. DFT often gives a metal weak moments that the real one lacks, so this one's may not be real."]}, "run_times": {"this_property": ["r²SCAN single point with band energies, 9 runs (26 atoms, 90 k-points, spin-polarised): from 3.0 min (bands at 15 k-points) to 27 min (bands at 320 k-points) on 16 vCPUs (Intel Xeon), summing to 77 min.", "BoltzTraP2, band interpolation and Boltzmann transport, 5 runs (26 atoms, 26 bands): from 3 s (15 irreducible k-points) to 7 s (572 irreducible k-points) on 16 vCPUs, summing to 20 s.", "Together these used 21 vCPU-hours."]}}